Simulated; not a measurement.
{"formula": "Sc3RuGa2", "space_group": "P4/mmm", "property": "surface energy and work function", "of": {"face": "(1 0 0)", "terminations": ["3 Sc, with RuGa2 at 1.65 Å beneath it as cut", "RuGa2, with 3 Sc at 1.65 Å beneath it as cut"]}, "method": {"name": "r²SCAN on a slab", "program": "dft", "known_error": "In our r²SCAN tests, work functions were 0.2 eV too low on average and up to 0.7 (37 faces of 16 crystals), and five elements' mean surface energies within 21% of measurement; compounds' are untested."}, "notes": ["The surface stress is rough: in our test on one face of a metal, it went from 0.8 to 1.9 N/m with the mesh and the thickness.", "The cut breaks 24.7 Sc–Ga (2.88 to 2.91 Å), 12.3 Sc–Ru (2.78 Å), 9.2 Sc–Sc (3.30 Å) and 6.2 Ga–Ga (3.30 Å) bonds per nm², for the two new faces together.", "The slab's two sides differ, so its energy and stress are their means, and any pair of numbers is in the order of the terminations.", "The slab is bare and stoichiometric. A learned potential (PET-OMat) chose its cut and starting positions, from which r²SCAN relaxed it, with its middle held. A reconstruction may have been missed, and no other thickness was tried."], "caution": "Some of these results are doubtful; see the notes after them.", "values": {"mean_surface_energy_J_per_m2": 1.93, "work_function_eV": [3.44, 4.24], "mean_tensile_surface_stress_averaged_over_directions_N_per_m": 1.1, "outer_atoms_move_out_from_slab_middle_A": [{"Sc": -0.09}, {"Ru": -0.31, "Ga": -0.02}]}, "structure": {"cell": {"a": 3.304, "c": 9.819}, "sites": [["Sc", "1a", 0, 0, 0], ["Sc", "2g", 0, 0, 0.3474], ["Ru", "1d", 0.5, 0.5, 0.5], ["Ga", "2h", 0.5, 0.5, 0.1765]], "relaxed_in": "r²SCAN", "starting_structure": "a calculated one from the Open Quantum Materials Database", "slab": {"atoms": 30, "thickness_A": 16.5, "surface_cell": {"a": 3.3, "b": 9.82, "gamma": 90.0}}}, "ground_state": {"method": "r²SCAN", "program": "dft", "energy_above_hull_meV_per_atom": 0, "magnetic_order": "none"}, "notes_on_the_results": {"notes": ["The final run, on a finer mesh than the relaxation's, leaves forces of up to 0.13 eV/Å, so the moves are rough.", "Another cut of this face gives 1.87 J/m²."]}, "run_times": {"this_property": ["The learned potential PET-OMat, first guess at the structure, which DFT may not use (6 atoms): 24 s on 4 vCPUs (Intel Xeon).", "The learned potential PET-OMat, screening and relaxations of candidate slabs, 3 runs (at most 112 atoms): from 25 s (1 face) to 2.3 min (14 faces) on 16 vCPUs (Intel Xeon), summing to 3.4 min.", "r²SCAN relaxation in a fixed cell, 4 runs (cell with vacuum): from 18 s (12 atoms, 121 k-points, 4 steps) to 59 s (30 atoms, 44 k-points, 5 steps) on 16 vCPUs, summing to 2.6 min.", "r²SCAN single point, 4 runs: from 18 s (6 atoms, 2,023 k-points) to 2.0 min (6 atoms, 2,142 k-points) on 4 vCPUs (Intel Xeon), summing to 4.6 min.", "r²SCAN single point, 4 runs: from 16 s (12 atoms, 1,020 k-points) to 2.1 min (60 atoms, 51 k-points, cell with vacuum) on 16 vCPUs, summing to 4.2 min.", "Together these used 3.1 vCPU-hours.", "These runs were for 4 cuts of its faces together."]}}